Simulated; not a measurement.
{"formula": "CoAlF5", "space_group": "Immm", "property": "effective masses", "method": {"name": "r²SCAN+U without spin–orbit coupling or phonons, as the bare bands' conductivity masses, averaged over each edge's carriers at 300 K", "program": "The DFT code and BoltzTraP2 26.3.1", "known_error": "We have no test on magnets or on bands as narrow as its electrons' and holes', whose masses depend strongly on the functional and the U, and whose real carriers often hop as small polarons."}, "notes": ["A carrier's mass is the harmonic mean over directions.", "The distance to the next band is the least at one k-point, among the states within 0.1 eV of the edge.", "The masses are averaged over magnetic domains.", "The moments are held in their order, which a real crystal may have lost at 300 K. Another order, even of nearly the same energy, can halve or double a heavy mass.", "Values are capped at 50 mₑ. A heavier mass is only rough, and the interpolation's noise can make it far too light.", "These masses can depend strongly on the U, and with the same U two codes differed by a quarter in one of our tests. Real carriers in such a crystal may hop as small polarons, which are left out.", "The remaining notes are on the crystal's structure and ground state.", "In our tests on five chlorides and bromides, the gap in r²SCAN with a U was up to 1.5 eV too narrow. We have tested no fluoride, whose gap may be several eV too narrow.", "r²SCAN+U can choose the wrong magnetic order, or give one to a crystal that really has none."], "structure": {"cell": {"a": 3.533, "b": 6.147, "c": 7.45}, "sites": [["Co", "2a", 0, 0, 0], ["Al", "2c", 0.5, 0.5, 0], ["F", "2d", 0.5, 0, 0.5], ["F", "4h", 0, 0.2968, 0.5], ["F", "4i", 0, 0, 0.2605]], "relaxed_in": "r²SCAN+U (U = 2.3 eV on Co)", "starting_structure": "a calculated one from the Materials Project"}, "values": {"electron_mass_mₑ": "over 50", "electron_masses_by_direction_mₑ": {"along c": "over 50", "along b": "over 50", "along a": "over 50"}, "electron_density_of_states_mass_mₑ": "over 50", "distance_to_the_next_conduction_band_of_its_spin_eV": 0.87, "hole_mass_mₑ": "over 50", "hole_masses_by_direction_mₑ": {"along c": "over 50", "along a": "over 50", "along b": "over 50"}, "hole_density_of_states_mass_mₑ": 39, "effective_density_of_valence_states_at_300_K_per_cm3": 6.2e+21, "distance_to_the_next_valence_band_of_its_spin_eV": 0.44}, "ground_state": {"method": "r²SCAN+U", "program": "dft", "energy_above_hull_meV_per_atom": null, "magnetic_order": "antiferromagnetic"}, "notes_on_the_results": {"notes": ["Electrons: 740 mₑ along c, 1000 along b and 3100 along a, with a harmonic mean of 1100. Their density-of-states mass, with all bands and valleys, is 50 mₑ. At the edge's own wavevector, the next band of its spin lies 0.88 eV higher. Among the states within 0.1 eV of the edge, that vertical distance falls to about 0.87 eV.", "Holes: 120 mₑ along c, 460 along a and 880 along b, with a harmonic mean of 250. Their density-of-states mass, with all bands and valleys, is 39.2 mₑ. At the edge's own wavevector, the next band of its spin lies 0.46 eV lower. Among the states within 0.1 eV of the edge, that vertical distance falls to about 0.44 eV.", "The magnetic cell is twice as large as the crystal's primitive cell. That folds the bands, so the next band can be the same one, brought from another wavevector.", "The remaining notes are on the crystal's structure and ground state.", "The search for the ground state also went on from the structure and moments of another calculation of this crystal, which had ended lower than its usual starts, and whose times aren't counted here. That calculation began from the same starting structure."]}, "run_times": {"this_property": ["r²SCAN+U single point with band energies, 5 runs (14 atoms, 243 k-points, spin-polarised): from 16 s (bands at 106 k-points) to 42 s (bands at 320 k-points) on 16 vCPUs (Intel Xeon), summing to 2.3 min.", "BoltzTraP2, band interpolation and Boltzmann transport (14 atoms, 6 bands, 106 irreducible k-points): 7 s on 4 vCPUs (AMD EPYC).", "Together these used 38 vCPU-minutes."]}}